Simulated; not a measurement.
{"formula": "RbCeCdSe3", "space_group": "Cmcm", "property": "orbital make-up of the electronic states", "method": {"name": "r²SCAN+rVV10, with Löwdin's projections of the states", "program": "our DFT code", "known_error": "In our tests on 61 crystals, our DFT code and VASP agreed within 0.05 eV on a centre and 1 point on a share nine times in ten, but another choice of orbitals often changes a share by 10 to 60% of itself, and typically moves a centre by 0.1 eV, or by 0.3 for an early metal's d and 0.7 for a metal's p."}, "notes": ["Our DFT code projects the states on free atoms' orbitals, made orthogonal by Löwdin's method, and our own script averages over energy, so counts and shares are approximate.", "A shell's centre is the mean energy of the middle 80% of its filled states, over all its element's atoms, and its marks are the means around their 10% and 90% points. Its count includes its share of the bonds, so a formally empty shell has one too.", "In our tests against measurement (in arXiv:1505.05245 and arXiv:2007.11150), r²SCAN put the d states of Zn and Cd 1.6 to 3.2 eV too high.", "Energies are from the valence-band top, and states are counted down to −12 eV, or −17 for Rb 4p, Ce 5d, Cd 4d and Se 4p. A shell may have gaps between its marks, so its centre is a mean and needn't be a level. Weight in a distant band can pull a mark far out, and the centre too.", "The shares of the highest filled and the lowest empty state are means over any states that are degenerate with them. Those within 0.3 eV can differ, since a flatter band nearby can outweigh that state.", "The rest of the states lies in shells that aren't named, such as most elements' outer s, or in no orbital, as between the atoms. Most metals' empty p shells aren't projected on, so their neighbours' counts and shares take in part of that weight.", "The d shell of Ce is wide enough to take in part of the neighbours' states, so its weight in the filled states can be too high.", "These states are calculated without spin–orbit coupling, which would split Ce 4f, Rb 4p and Se 4p.", "The remaining notes are on the crystal's structure and ground state.", "r²SCAN leaves the 4f electron of trivalent Ce at the Fermi level, which can make an insulator a metal. A partly filled 4f shell has several states in r²SCAN, and a calculation can end in one that is up to 0.1 eV per atom above the lowest.", "r²SCAN+rVV10 can choose the wrong magnetic order, or give one to a crystal that really has none."], "caution": "The crystal's structure or ground state is in some doubt; see the notes after the results.", "values": {"filled_shells": {"Rb 4p": {"electrons_per_atom": 6.0, "centre_eV": -11.64, "lower_mark_eV": -11.7, "upper_mark_eV": -11.6}, "Ce 5d": {"electrons_per_atom": 1.8, "centre_eV": null, "lower_mark_eV": null, "upper_mark_eV": -2.3}, "Ce 4f": {"electrons_per_atom": 1.3, "centre_eV": -0.26, "lower_mark_eV": -2.0, "upper_mark_eV": 0.0}, "Cd 4d": {"electrons_per_atom": 10.0, "centre_eV": -9.29, "lower_mark_eV": -9.4, "upper_mark_eV": -9.1}, "Se 4p": {"electrons_per_atom": 4.9, "centre_eV": -2.74, "lower_mark_eV": -4.4, "upper_mark_eV": -1.8}}, "shares_within_0.3_eV_of_the_valence_band_top_percent": {"Ce 4f": 99}, "shares_within_0.3_eV_of_the_conduction_band_bottom_percent": {"Ce 4f": 91, "Se 4p": 3, "Ce 5d": 2, "the rest": 3}, "shares_of_the_highest_filled_state_percent": {"Ce 4f": 100}, "shares_of_the_lowest_empty_state_percent": {"Ce 4f": 93, "Se 4p": 2, "Ce 5d": 2, "the rest": 3}}, "structure": {"cell": {"a": 4.381, "b": 14.963, "c": 11.404}, "sites": [["Rb", "4c", 0, 0.2547, 0.25], ["Ce", "4a", 0, 0, 0], ["Cd", "4c", 0, 0.5383, 0.25], ["Se", "4c", 0, 0.9326, 0.25], ["Se", "8f", 0, 0.3704, 0.5557]], "relaxed_in": "r²SCAN+rVV10", "starting_structure": "a calculated one from the Open Quantum Materials Database"}, "ground_state": {"method": "r²SCAN+rVV10", "program": "our DFT code", "energy_above_hull_meV_per_atom": 8, "magnetic_order": "antiferromagnetic", "kind_of_order_is_decided_in_this_method": false}, "notes_on_the_results": {"notes": ["Part of Ce 5d lies far down, among the s bands, which pull its lower mark down to −12.0 eV, and can pull its centre too, which comes out at −3.98 eV, so neither is given as a value.", "The highest energy at which Rb 4p holds most of the states is −11.51 eV, and the next band begins 2.00 eV above that.", "The remaining notes are on the crystal's structure and ground state.", "The magnetic order is undecided, since the lowest states are too close to rank with confidence.", "The gap depends on the order: in r²SCAN+rVV10 and on the same k-points, another state, with a net moment of 1.0 μB per formula unit, has a gap that is 0.06 eV narrower.", "Beside the open 4f shell of trivalent Ce, the gap in r²SCAN+rVV10 usually opens at the 4f levels, and one of this size was typically a third of HSE06's in our tests."]}, "run_times": {"this_property": ["Our DFT code, r²SCAN+rVV10 single point with density of states (12 atoms, 108 k-points, 845-point k-mesh for the density of states, spin-polarised): 3.9 min on 16 vCPUs (Intel Xeon)."]}}